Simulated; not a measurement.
{"formula": "LaMgPd4Al2", "space_group": "R-3m", "property": "plasma frequency and Fermi velocity", "method": {"name": "r²SCAN", "program": "The DFT code and BoltzTraP2 26.3.1", "known_error": "In our tests on 28 metals, its plasma frequencies missed the measured ones by 13% in the median and were mostly too high, most of all in the magnets Fe and FeSn, at 1.7 and 2.6 times the measured."}, "notes": ["BoltzTraP2 interpolated the bands from 438 irreducible k-points. The sums over the Fermi surface are at 300 K, without spin–orbit coupling. The plasma frequency is Drude's, unscreened. All electrons are taken to have one mean free path λ, which isn't calculated. Correlations that make electrons heavier are left out."], "structure": {"cell": {"a": 4.316, "c": 26.634}, "sites": [["La", "3a", 0, 0, 0], ["Mg", "3b", 0, 0, 0.5], ["Pd", "6c", 0, 0, 0.1317], ["Pd", "6c", 0, 0, 0.404], ["Al", "6c", 0, 0, 0.2343]], "relaxed_in": "r²SCAN", "starting_structure": "a calculated one from the Alexandria database"}, "values": {"plasma_frequency_eV": 4.88, "rms_fermi_velocity_1e5_m_per_s": 5.96, "resistivity_times_mean_free_path_1e-16_ohm_m2": 13.4, "lowest_plasma_frequency_eV": 3.87, "highest_plasma_frequency_eV": 5.32, "resistivity_times_mean_free_path_along_best_axis_1e-16_ohm_m2": 11.4, "resistivity_times_mean_free_path_along_worst_axis_1e-16_ohm_m2": 21.0}, "ground_state": {"method": "r²SCAN", "program": "dft", "energy_above_hull_meV_per_atom": 31, "magnetic_order": "none"}, "notes_on_the_results": {"notes": ["The plasma frequency is 5.32 eV in the ab plane and 3.87 along c, with a root mean square of 4.88. On their own k-mesh, these sums have 0.46 states per eV and atom at the Fermi level.", "The resistivity times λ is 11.4 × 10⁻¹⁶ Ω m² in the ab plane and 21.0 along c, with a harmonic mean of 13.4."]}, "run_times": {"this_property": ["r²SCAN single point with band energies, 2 runs (8 atoms, 392 k-points): 21 s (bands at 144 k-points) and 23 s (bands at 66 k-points) on 4 vCPUs (AMD EPYC).", "r²SCAN single point with band energies, 3 runs (8 atoms, 392 k-points): from 11 s to 25 s (both of those: bands at 320 k-points) on 16 vCPUs (AMD EPYC), summing to 47 s.", "BoltzTraP2, band interpolation and Boltzmann transport, 3 runs (8 atoms, 5 bands): from 7 s (66 irreducible k-points) to 8 s (438 irreducible k-points) on 4 vCPUs (AMD EPYC), summing to 22 s.", "Together these used 17 vCPU-minutes."]}}